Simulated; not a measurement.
{"formula": "MnIrGe2", "space_group": "C2/m", "property": "Bader charges", "method": {"name": "r²SCAN, with Bader's analysis of the density", "program": "our DFT code", "known_error": "In our tests on over 100 crystals, our DFT code's and VASP's mean charges of an element differed by 0.01 e in the median, and by about 0.3 e at most, in perchlorates, where our DFT code's match a calculation with all the electrons."}, "notes": ["Sites are numbered by element in the order of the structure's list, and are given only where an element's atoms differ by 0.05 e or more.", "A Bader charge is not an oxidation state: in a salt it's usually smaller, and in an alloy it also counts how the atoms share the space.", "Our own script averages the atoms' charges, and gives any maximum of the density on a bond between two like atoms of a non-metal or metalloid to those atoms.", "Electrons between the atoms, as in an electride, count as an atom's unless the density has a maximum there.", "The values leave out spin–orbit coupling.", "The remaining notes are on the crystal's structure and ground state.", "r²SCAN can give a metal moments that are too large, or that the real one lacks, and can choose the wrong order."], "structure": {"cell": {"a": 12.227, "b": 4.016, "c": 5.138, "beta": 98.54}, "sites": [["Mn", "2a", 0, 0, 0], ["Mn", "2c", 0, 0, 0.5], ["Ir", "4i", 0.1899, 0, 0.3132], ["Ge", "4i", 0.1909, 0, 0.8124], ["Ge", "4i", 0.4404, 0, 0.7322]], "relaxed_in": "r²SCAN", "starting_structure": "a calculated one from the Alexandria database"}, "values": {"mean_charges_e": {"Mn": 0.52, "Ir": -0.83, "Ge": 0.15}, "charges_of_unlike_sites_e": {"Ge1": 0.32, "Ge2": -0.01}, "mean_basin_volumes_Å3": {"Mn": 10.9, "Ir": 19.4, "Ge": 16.0}}, "ground_state": {"method": "r²SCAN", "program": "our DFT code", "energy_above_hull_meV_per_atom": 127, "magnetic_order": "antiferromagnetic"}, "run_times": {"this_property": ["Our DFT code, r²SCAN single point with Bader charges (16 atoms, 384 k-points, spin-polarised): 1.7 min on 16 vCPUs (AMD EPYC)."]}}